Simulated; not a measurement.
{"formula": "CsPbVO4", "space_group": "P2_1/m", "property": "band gap", "method": {"name": "HSE06, without phonons or spin–orbit coupling, but for the values that name the coupling", "program": "dft"}, "notes": ["HSE06's band edges were sought on its k-mesh, at points where the ground state's bands lie at or near their edges, and where its own levels pointed to a narrower gap. So a place that symmetry doesn't fix is usually taken from those bands, and is only rough.", "The change that spin–orbit coupling makes to the gap is from HSE06 made self-consistent with it.", "Coordinates of k are in the reciprocal axes of the conventional cell."], "caution": "The crystal's structure or ground state is in some doubt; see the notes after the results.", "values": {"band_gap_eV": 4.86, "gap_type": "indirect", "valence_top_at": "zone-boundary point k = (0.5, 0.5, 0)", "conduction_bottom_at": "zone-boundary point k = (0.5, 0, −0.5)", "least_direct_gap_eV": 5.0, "least_direct_gap_at": "near k = (0.5, 0.24, −0.15)", "band_gap_with_spin_orbit_eV": 4.64, "least_direct_gap_with_spin_orbit_eV": 4.75}, "structure": {"cell": {"a": 6.522, "b": 6.028, "c": 7.81, "beta": 107.38}, "sites": [["Cs", "2e", 0.2212, 0.25, 0.4503], ["Pb", "2e", 0.2778, 0.25, 0.961], ["V", "2e", 0.7576, 0.25, 0.8384], ["O", "2e", 0.878, 0.25, 0.676], ["O", "2e", 0.9533, 0.25, 0.0411], ["O", "4f", 0.4047, 0.5172, 0.1783]], "relaxed_in": "r²SCAN", "starting_structure": "a calculated one from the Alexandria database"}, "ground_state": {"method": "r²SCAN", "program": "dft", "energy_above_hull_meV_per_atom": 10, "band_gap_eV": 3.88, "band_gap_with_spin_orbit_eV": 3.72, "magnetic_order": "none"}, "notes_on_the_results": {"notes": ["The remaining notes are on the crystal's structure and ground state.", "The crystal lies 10 meV per atom above another structure of this formula, one built by analogy with a form of CsPbPO₄, in space group Pnma."], "on_the_method": {"known_error": "In our tests on 35 oxides of early transition metals to which it gave over 4 eV, HSE06's gap was always wider than the measured one, mostly an edge of absorption, by 1.0 eV on average."}}, "run_times": {"this_property": ["HSE06 single point with band energies, 2 runs (14 atoms): 10 s (3×3×3 k-mesh, bands at 8 k-points) and 16 s (18 k-points, bands at 3 k-points) on 16 vCPUs.", "HSE06+SOC single point with band energies (14 atoms, 18 k-points, bands at 3 k-points): 3.0 min on 16 vCPUs (Intel Xeon).", "Together these used 55 vCPU-minutes."]}}